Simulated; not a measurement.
{"formula": "SrAu3Al3", "space_group": "Pmmn", "property": "optical response and colour of a metal", "method": {"name": "r²SCAN", "program": "dft", "known_error": "In our tests on 21 metals, its reflectance near 633 nm missed the measured one by 4 percentage points in the median, but by 19 to 28 in copper, TiN and AuAl₂, and in an earlier test by 38 in VN."}, "notes": ["The spectrum is that of independent particles, without local fields or spin–orbit coupling. The free electrons' damping isn't calculated, but taken as 0.1 eV. The transitions between bands are smeared by 0.1 eV, and their lifetimes, which would smooth peaks and dips, are left out.", "A reflectance is a flat surface's at normal incidence, and the colour is that of its mirror reflection in daylight. They and ε are means over polarisations. The film is free-standing and has that mean ε, and the sunlight is AM1.5G. The sphere is far smaller than the wavelength, and a value for a range is a mean over photon energy. The dip is the lowest clear local minimum from 390 to 750 nm, and its place is only rough.", "r²SCAN puts the filled d bands of Au too high, so any transitions from them begin too low, in a true metal by some tenths of an eV.", "The lowest plasmon is taken as the first energy at which ε₁ rises through zero with an ε₂ under 2, or under 5 if that zero is sharp. The strongest peak of energy loss can lie far higher. Over 8 eV ε₁ often grazes zero, so the plasmon can be many eV wide, and another zero could have counted. Its energy hasn't been tested against measurement."], "values": {"unscreened_plasma_energy_of_free_electrons_eV": 4.77, "least_unscreened_plasma_energy_over_polarisations_eV": 3.54, "polarisation_of_plasmon_and_onset": "along a", "lowest_plasmon_eV": 12.97, "interband_onset_eV": null, "reflectance_percent": {"450 nm": 47, "550 nm": 56, "633 nm": 71, "650 nm": 72}, "permittivity_at_633_nm": {"ε1": -12, "ε2": 12}, "dip_in_reflectance": {"wavelength_nm": 470, "reflectance_percent": 46}, "interband_ε2": {"0.5 eV": 75, "0.75 eV": 68, "1 eV": 55, "1.25 eV": 36, "1.5 eV": 23, "2 eV": 11, "3 eV": 11, "5 eV": 5.6}, "plasmonic_quality_−ε1/ε2_at_633_nm": 1.1, "colour_CIELAB": {"L*": 81, "a*": 9, "b*": 11, "C*": 14}, "sunlight_absorbed_by_an_opaque_piece_percent": 32, "daylight_through_a_10_nm_film_percent": 39, "width_of_hyperbolic_range_eV": 0.0, "absorption_of_a_small_sphere_in_water_um2_per_um3": {"400 to 700 nm": 22, "700 to 1350 nm": 3.5}, "mean_interband_ε2_from_800_to_2500_nm": 51}, "structure": {"origin_choice": 2, "cell": {"a": 4.328, "b": 7.332, "c": 8.689}, "sites": [["Sr", "2a", 0.25, 0.25, 0.2358], ["Au", "2b", 0.25, 0.75, 0.4575], ["Au", "4e", 0.25, 0.036, 0.9002], ["Al", "2b", 0.25, 0.75, 0.1453], ["Al", "4e", 0.25, 0.0607, 0.6062]], "relaxed_in": "r²SCAN", "starting_structure": "a calculated one, made by putting other elements into a structure from the Materials Project or the Crystallography Open Database and relaxing it with the learned potential PET-OMat"}, "ground_state": {"method": "r²SCAN", "program": "dft", "energy_above_hull_meV_per_atom": 15, "magnetic_order": "none"}, "notes_on_the_results": {"notes": ["The free electrons' plasma energy is 4.77 eV (5.9 along a, 4.6 along b and 3.5 along c). The plasmon is given for light polarised along a, where the crystal conducts best. That polarisation's ε₁ first rises through zero at 8.23 eV, but with an ε₂ of 2.3 that is too damped to count as a plasmon. With such a loss a zero counts only if its width is under a fifth of its energy, and this one's width is 4.79 eV. The lowest zero that is sharp, or has little loss, is the plasmon at 12.97 eV.", "Up to 8 eV, the mean ε₂ of the transitions between bands has a local peak of 12 at 3.2 eV. For light polarised along a, the ε₂ of the transitions between bands is already over 1 at 0.3 eV, the lowest energy that is looked at, so no onset is given. A clear window, in which it stays under 1 just above the plasmon, is looked for only where the plasmon lies under 5 eV.", "At 633 nm, depending on the polarisation, it reflects 76% along a, 66% along b and 72% along c, a contrast of 10 points.", "The absorption of a small sphere of it in water has no strong, clear peak between 0.5 and 5 eV, but rises to 90 μm² per μm³ by 5 eV. The sphere's plasmon needs ε₁ near −3.5 and a small ε₂.", "From 2.54 eV to 3.03 eV, ε₁ is negative for one polarisation and positive for another, and that is the widest of several such stretches. But to count as hyperbolic it has to be larger in size than ε₂ in both, and no such range is 0.05 eV wide. Within that stretch it comes nearest at 2.64 eV, where ε is −0.71 + 12i along a, 0.51 + 11i along b and −3.4 + 10i along c."]}, "run_times": {"this_property": ["r²SCAN single point with independent-particle optics (14 atoms, 224 k-points, 112-point k-mesh for the optics, 169 bands, k·p interpolation between the k-points): 2.8 min on 4 vCPUs (AMD EPYC)."]}}